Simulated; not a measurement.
{"formula": "MgSc2S4", "space_group": "Fd-3m", "property": "point defect", "of": {"defect": "Li on Mg's site"}, "method": {"name": "HSE06 supercell at one k-point, with the atoms held where r²SCAN left them after a search in PBEsol, and corrected for its size", "program": "VASP 6.6.1, with our DFT code for the band gap and the permittivities, and pydefect 0.10.1 for the correction", "known_error": "Only two deep acceptors' levels were checked, which were 0.06 and 0.13 eV deeper than measured; it binds localised holes less deeply than our study in r²SCAN, by up to 2 eV in the widest gaps."}, "notes": ["Charges from +1 to −1 were calculated, in a supercell of 56 atoms whose images lie 10.7 Å apart. There, at one mean-value k-point, away from Γ, VASP relaxed eight defect structures with PBEsol, and then, with r²SCAN, the best at each charge that the defect held. A relaxation stops, often at its first step in the second functional, once it is predicted to gain under 4 meV more in the first or 8 meV in the second, and that gain is counted. One that runs out of steps may have up to 50 meV left. The size correction (after Kumagai and Oba) uses a static permittivity of 13.9.", "This Li has no valence electron left to give once the defect's charge is −1, so at +1 the further holes are on the host's atoms, some of which may have formed a new bond. Only the nearest neighbours are listed, so longer bonds may be left out.", "The remaining notes are on the crystal's structure and ground state.", "The gap in r²SCAN is typically 20 to 30% too narrow, by our tests."], "caution": "Some of these results are doubtful; see the notes after them.", "values": {"host_band_gap_eV": 2.63, "stable_charges": null, "transition_levels": [{"charges": "+1/-1", "above_valence_band_eV": null, "below_conduction_band_eV": null}]}, "structure": {"origin_choice": 2, "cell": {"a": 10.663}, "sites": [["Mg", "8a", 0.125, 0.125, 0.125], ["Sc", "16d", 0.5, 0.5, 0.5], ["S", "32e", 0.2577, 0.2577, 0.2577]], "relaxed_in": "r²SCAN", "starting_structure": "a measured one from the Crystallography Open Database"}, "ground_state": {"method": "r²SCAN", "program": "our DFT code", "energy_above_hull_meV_per_atom": 0, "magnetic_order": "none"}, "notes_on_the_results": {"notes": ["VASP then ran HSE06 on three of the defect's structures and on the perfect cell, with the atoms held. Those are the states that were stable in r²SCAN or might become so, and the hybrid hasn't tested any other charge. The valence-band top is the perfect cell's highest level, moved by r²SCAN's step from its k-point to the true top, and the gap of 2.6 eV is HSE06's by our DFT code.", "The study in r²SCAN has these doubts. At a charge of +1, but for the move of the valence-band top to HSE06's, holes are bound hardly more deeply than in the perfect crystal, if at all, and may lie on the host. So that charge isn't counted. The charge 0 misses being stable by 0.17 eV. But its hole is taken to move with the valence-band top from r²SCAN to HSE06, which adds 0.35 eV, while those at +1 aren't, in much the same structure. So it may be stable, and its energy and levels aren't settled. Whether a charge more positive than 0 is stable isn't known, since that turns on an energy that this method can't give. The hybrid ran only on its structures, so a level beside a charge of +1 isn't settled here either.", "As the Fermi level rises through the gap, the defect's charge seems to go from +1 to −1. (+1/−1) isn't settled, and came out 0.46 eV above the valence-band top and 2.17 eV below the conduction-band bottom. It takes more than one electron at once (negative U), and there the charge 0 lies 0.38 eV higher by a hydrogen-like estimate.", "Counting from the valence-band top, the study from r²SCAN's energies, in the same gap, has (+1/−1) at 0.34 eV. Not all of that study's levels are settled.", "At a charge of −1, it has 4 S at 2.46 Å, where Mg had 4 S at 2.45 Å. At a charge of +1, it has 4 S at 2.37 to 2.52 Å, where Mg had 4 S at 2.45 Å, and 2 S atoms have moved 0.9 Å off their sites.", "HSE06 often makes so wide a gap too narrow, by a few tenths of an eV or, in the widest, by over 2 eV, so levels may lie further from one edge or both than is given, and one just inside the true gap may be missed."]}, "run_times": {"this_property": ["Our DFT code, r²SCAN single point (14 atoms, 3×3×3 k-mesh): 5 s on 4 vCPUs (AMD EPYC).", "Our DFT code, HSE06 single point (14 atoms, 3×3×3 k-mesh): 14 s on 16 vCPUs (AMD EPYC).", "Our DFT code, r²SCAN single point with band energies (14 atoms, 4×4×4 k-mesh, bands at 4 k-points): 10 s on 4 vCPUs (AMD EPYC).", "Our DFT code, r²SCAN DFPT Γ-point phonons, permittivity and Born charges with their ground state (14 atoms, 4×4×4 k-mesh, further k-points of its own for the field's response): 40 s on 16 vCPUs (AMD EPYC).", "pydefect, finite-size charge corrections, 13 runs: 2 to 3 s each on 4 vCPUs (AMD EPYC), summing to 34 s.", "Its runs, timed or not, include those on the perfect crystal, and the semilocal search for the defect's structures."]}}